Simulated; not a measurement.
{"formula": "K2CdNpO6", "space_group": "Fm-3m", "property": "relaxed structure and formation energy", "method": {"name": "r²SCAN", "program": "dft", "known_error": "On compounds of Pa to Cm in our tests, with or without rVV10, it missed over 50 measured formation enthalpies by 0.07 to 0.08 eV per atom and 147 volumes by 2.2% on average."}, "notes": ["A learned potential took the relaxation's first steps, and DFT finished it. No distortion of lower symmetry was looked for, except any that an order of spins or orbitals brings, so the crystal may be unstable against one.", "The values with spin–orbit coupling rest on a further run, with no atom moved and the spins started along c. All the others leave it out. With Pa to Cm we haven't tested the coupling's effect on the formation energy against measurement, and it can differ much between functionals and between programs.", "The hull is built from a list of measured and predicted phases of these elements, in the same method. Most of those were relaxed by a learned potential and then loosely by DFT, which in a few left the potential's cell as it was.", "In our tests the cohesive energies of Th to Cm missed by up to 1 eV per atom.", "The states at the Fermi level are averaged over about 0.1 eV.", "The formation energy is relative to bcc K, hcp Cd, α-Np and O₂ molecules.", "Our list of phases has no other structure of this formula, so none was compared.", "Neptunium has no stable isotope, so this crystal is radioactive.", "Without a U, r²SCAN can turn an insulating oxide or halide with moments into a metal.", "r²SCAN can give a metal moments that are too large, or that the real one lacks, and can choose the wrong order."], "values": {"formation_energy_eV_per_atom": -2.059, "energy_above_hull_meV_per_atom": 101, "cohesive_energy_eV_per_atom": 4.48, "band_gap_eV": 0.0, "states_at_fermi_level_per_eV_per_atom": 0.45, "unenhanced_sommerfeld_coefficient_mJ_per_K2_per_mol_of_atoms": 1.06, "density_g_per_cm3": 5.77, "volume_Å3_per_atom": 15.08, "magnetic_order": "ferromagnetic", "kind_of_order_is_decided_in_this_method": true, "net_moment_μB_per_formula_unit": 0.97, "formation_energy_with_spin_orbit_eV_per_atom": -2.121, "band_gap_with_spin_orbit_eV": 0.0, "states_at_fermi_level_with_spin_orbit_per_eV_per_atom": 0.54, "dimensions_of_bonding": 3, "is_polar": false, "nearest_neighbours_Å": {"Np–O": 1.98, "Cd–O": 2.24, "K–O": 2.99}, "neighbours": {"K": "12 O at 2.99 Å [KO₁₂ cuboctahedron]", "Cd": "6 O at 2.24 Å [CdO₆ octahedron]", "Np": "6 O at 1.98 Å [NpO₆ octahedron]", "O": "1 Np at 1.98 Å, 1 Cd at 2.24 Å and 4 K at 2.99 Å"}, "shortest_distances_of_other_pairs_Å": {"K–Cd": 3.66, "K–Np": 3.66}, "lowest_mixture_of_other_formulas": [{"formula": "K2NpO4", "space_group": "I4/mmm", "share_of_atoms": 0.7, "formation_energy_eV_per_atom": -2.722, "structure_is_from": "the Materials Project"}, {"formula": "CdO", "space_group": "Fm-3m", "share_of_atoms": 0.2, "formation_energy_eV_per_atom": -1.257, "structure_is_from": "the Materials Project"}, {"formula": "O2", "space_group": "C2/m", "share_of_atoms": 0.1, "formation_energy_eV_per_atom": -0.028, "structure_is_from": "the Materials Project"}], "energy_above_that_mixture_meV_per_atom": 101}, "structure": {"cell": {"a": 8.449}, "sites": [["K", "8c", 0.25, 0.25, 0.25], ["Cd", "4a", 0, 0, 0], ["Np", "4b", 0.5, 0.5, 0.5], ["O", "24e", 0.2654, 0, 0]], "relaxed_in": "r²SCAN", "before_relaxation": {"source": "a calculated one from the Alexandria database", "space_group": "Fm-3m", "cell": {"a": 8.571}, "sites": [["K", "8c", 0.25, 0.25, 0.25], ["Cd", "4a", 0, 0, 0], ["Np", "4b", 0.5, 0.5, 0.5], ["O", "24e", 0.2669, 0, 0]]}}, "notes_on_the_results": {"notes": ["Through its 6 O, Cd shares corners with 6 Np. Through its 6 O, Np shares corners with 6 Cd. That count leaves out K."]}, "run_times": {"relaxation_and_ground_state": ["The learned potential PET-OMat, first guess at the structure, which DFT may not use (10 atoms): 5 s on 4 vCPUs (AMD EPYC).", "r²SCAN single point, 8 runs: from 11 s (10 atoms, 6×6×6 k-mesh, light settings) to 46 s (20 atoms, 108 k-points, spin-polarised, light settings) on 4 vCPUs (Intel Xeon), summing to 3.2 min.", "r²SCAN single point, 3 runs (20 atoms, 108 k-points, spin-polarised, light settings): 33 to 50 s each on 16 vCPUs (Intel Xeon), summing to 2.2 min.", "r²SCAN relaxation (10 atoms, 6×6×6 k-mesh, spin-polarised, 4 steps): 23 s on 16 vCPUs (Intel Xeon).", "r²SCAN single point with band energies (10 atoms, 9×9×9 k-mesh, bands at 68 k-points, spin-polarised): 19 s on 16 vCPUs (Intel Xeon).", "r²SCAN single point with band energies (10 atoms, 9×9×9 k-mesh, bands at 17 k-points, spin-polarised): 38 s on 4 vCPUs (Intel Xeon).", "r²SCAN single point with density of states (10 atoms, 5×5×5 k-mesh, 10×10×10 k-mesh for the density of states, spin-polarised): 33 s on 4 vCPUs (Intel Xeon).", "r²SCAN+SOC single point with density of states (10 atoms, 5×5×5 k-mesh, 10×10×10 k-mesh for the density of states): 75 s on 16 vCPUs (Intel Xeon).", "Together these used 84 vCPU-minutes."]}}